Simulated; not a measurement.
{"formula": "La3CuGe", "space_group": "C2/m", "property": "Bader charges", "method": {"name": "r²SCAN, with Bader's analysis of the density", "program": "our DFT code", "known_error": "In our tests on over 100 crystals, our DFT code's and VASP's mean charges of an element differed by 0.01 e in the median, and by about 0.3 e at most, in perchlorates, where our DFT code's match a calculation with all the electrons."}, "notes": ["Sites are numbered by element in the order of the structure's list, and are given only where an element's atoms differ by 0.05 e or more.", "A Bader charge is not an oxidation state: in a salt it's usually smaller, and in an alloy it also counts how the atoms share the space.", "Our own script averages the atoms' charges, and gives any maximum of the density on a bond between two like atoms of a non-metal or metalloid to those atoms.", "Electrons between the atoms, as in an electride, count as an atom's unless the density has a maximum there.", "The remaining notes are on the crystal's structure and ground state.", "r²SCAN can give a metal moments that are too large, or that the real one lacks, and can choose the wrong order."], "caution": "The crystal's structure or ground state is in some doubt; see the notes after the results.", "structure": {"cell": {"a": 15.773, "b": 4.231, "c": 8.78, "beta": 90.59}, "sites": [["La", "4i", 0.0389, 0, 0.3337], ["La", "4i", 0.2471, 0, 0.6835], ["La", "4i", 0.3943, 0, 0.0593], ["Cu", "4i", 0.2138, 0, 0.0565], ["Ge", "4i", 0.3878, 0, 0.4255]], "relaxed_in": "r²SCAN", "starting_structure": "a calculated one from the Alexandria database"}, "values": {"mean_charges_e": {"La": 1.0, "Cu": -1.18, "Ge": -1.83}, "charges_of_unlike_sites_e": {"La1": 1.01, "La2": 1.28, "La3": 0.71}, "mean_basin_volumes_Å3": {"La": 29.3, "Cu": 24.3, "Ge": 34.1}}, "ground_state": {"method": "r²SCAN", "program": "our DFT code", "energy_above_hull_meV_per_atom": 79, "magnetic_order": "ferromagnetic", "kind_of_order_is_decided_in_this_method": false}, "notes_on_the_results": {"notes": ["The remaining notes are on the crystal's structure and ground state.", "The magnetic order is undecided, since the lowest states are too close to rank with confidence."]}, "run_times": {"this_property": ["Our DFT code, r²SCAN single point with Bader charges (10 atoms, 288 k-points, spin-polarised): 1.7 min on 16 vCPUs (Intel Xeon)."]}}